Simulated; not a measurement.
{"formula": "Zr3NiPdAuZn3", "space_group": "P-6", "property": "plasma frequency and Fermi velocity", "method": {"name": "r²SCAN", "program": "The DFT code and BoltzTraP2 26.3.1", "known_error": "In our tests on 28 metals, its plasma frequencies missed the measured ones by 13% in the median and were mostly too high, most of all in the magnets Fe and FeSn, at 1.7 and 2.6 times the measured."}, "notes": ["BoltzTraP2 interpolated the bands from 150 irreducible k-points. The sums over the Fermi surface are at 300 K, without spin–orbit coupling. The plasma frequency is Drude's, unscreened. All electrons are taken to have one mean free path λ, which isn't calculated. Correlations that make electrons heavier are left out."], "structure": {"cell": {"a": 7.133, "c": 3.46}, "sites": [["Zr", "3j", 0.0662, 0.3199, 0], ["Ni", "1b", 0, 0, 0.5], ["Pd", "1d", "1/3", "2/3", 0.5], ["Au", "1e", "2/3", "1/3", 0], ["Zn", "3k", 0.3886, 0.3282, 0.5]], "relaxed_in": "r²SCAN", "starting_structure": "a calculated one from the Open Quantum Materials Database"}, "values": {"plasma_frequency_eV": 3.11, "rms_fermi_velocity_1e5_m_per_s": 3.09, "resistivity_times_mean_free_path_1e-16_ohm_m2": 16.9, "lowest_plasma_frequency_eV": 2.12, "highest_plasma_frequency_eV": 4.47, "resistivity_times_mean_free_path_along_best_axis_1e-16_ohm_m2": 8.61, "resistivity_times_mean_free_path_along_worst_axis_1e-16_ohm_m2": 32.6}, "ground_state": {"method": "r²SCAN", "program": "dft", "energy_above_hull_meV_per_atom": 8, "magnetic_order": "none"}, "notes_on_the_results": {"notes": ["The plasma frequency is 2.12 eV in the ab plane and 4.47 along c, with a root mean square of 3.11. On their own k-mesh, these sums have 0.66 states per eV and atom at the Fermi level.", "The resistivity times λ is 32.6 × 10⁻¹⁶ Ω m² in the ab plane and 8.61 along c, with a harmonic mean of 16.9."]}, "run_times": {"this_property": ["r²SCAN single point with band energies (9 atoms, 396 k-points, bands at 72 k-points): 44 s on 4 vCPUs (Intel Xeon).", "r²SCAN single point with band energies, 2 runs (9 atoms, 396 k-points): 16 s (bands at 150 k-points) and 21 s (bands at 320 k-points) on 16 vCPUs (Intel Xeon).", "BoltzTraP2, band interpolation and Boltzmann transport, 2 runs (9 atoms, 6 bands): 3 s (72 irreducible k-points) and 3 s (150 irreducible k-points) on 4 vCPUs (AMD EPYC).", "Together these used 13 vCPU-minutes."]}}